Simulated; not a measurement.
{"formula": "Ca3MoO6", "space_group": "P2_1/c", "property": "vacancy", "of": {"defect": "Ca vacancy", "site": ["Ca", "4e", 0.2262, 0.0601, 0.7433], "charge": 0}, "method": {"name": "r²SCAN supercell, relaxed in a fixed cell", "program": "dft", "known_error": "In 25 pure metals the vacancy's energy was 0.3 eV from the measured one on average and up to 1.1 eV off, and five vacancies other than O's in compounds with a gap were 0.2 to 1.1 eV too low; no alloy or metallic compound was checked, and of magnetic compounds only two oxides, whose O vacancies were 0.3 and 0.9 eV too high."}, "notes": ["It is in a supercell of 80 atoms that repeats every 11.0 Å.", "In the compound the chemical potential of Ca is at most its element's, and wherever it is lower, the vacancy costs less by as much.", "Only the neutral defect was calculated, though in a crystal with a gap a charged one may cost less.", "An element's sites are numbered in the order in which the structure lists them.", "The remaining notes are on the crystal's structure and ground state.", "The gap in r²SCAN is typically 20 to 30% too narrow, by our tests."], "caution": "Some of these results are doubtful; see the notes after them.", "structure": {"cell": {"a": 5.513, "b": 5.811, "c": 9.677, "beta": 124.51}, "sites": [["Ca", "2a", 0, 0, 0], ["Ca", "4e", 0.2262, 0.0601, 0.7433], ["Mo", "2d", 0.5, 0, 0.5], ["O", "4e", 0.1657, 0.1753, 0.4492], ["O", "4e", 0.2607, 0.725, 0.4279], ["O", "4e", 0.3914, 0.054, 0.2753]], "relaxed_in": "r²SCAN", "starting_structure": "a calculated one from the Alexandria database"}, "values": {"formation_energy_with_its_atom_put_in_its_element_eV": 8.48, "element_as": "fcc Ca (space group Fm-3m)", "change_of_net_moment_muB": 0.0}, "ground_state": {"method": "r²SCAN", "program": "dft", "energy_above_hull_meV_per_atom": 8, "magnetic_order": "none"}, "notes_on_the_results": {"notes": ["Those differ slightly, which adds to the error of any difference between the runs, and can by itself fail a check.", "Of the sites that DFT relaxed, the cheapest is Ca2. With no atom moved, it would take 11.09 eV in a run without spin, and perhaps far less with spin.", "Relaxing moves the nearest atoms: 7 O by between 0.32 Å inwards and 0.29 Å outwards. That counts only the distance from the site, and the whole move is up to 0.91 Å. The distances that shorten by 0.4 Å or more, to under 3.6 Å, are 1 Ca–O from 2.97 to 2.51 Å, 1 O–O from 3.03 to 1.48 Å, 1 Ca–O from 3.37 to 2.89 Å, 1 Ca–O from 4.03 to 3.23 Å, 2 Ca–O from 3.84 to 3.31 Å, 1 Mo–O from 4.22 to 3.44 Å and 3 more, which may include new bonds.", "The crystal's gap in r²SCAN is 2.78 eV, and the vacancy leaves 2.0 electrons in it, about 0.6 eV above the valence band, and 2.0 electrons in it, about 0.9 eV above the valence band. Further filled levels lie up to about 0.1 eV above the valence band.", "One Ca lies 8.0 Å away, about as far as the supercell reaches, yet its bond to one O, which is 6.1 Å from the defect, goes from 2.68 to 2.91 Å. So the distortion may be that of the defect and its copies together, and a lone one's may differ. A learned potential (PET-OMat) gave DFT its first guesses. It also pushed the atoms around this vacancy to look for other minima, and the lowest that it reached in that way led DFT to the form that counts. Such a search can miss a still lower one. Eight further starting structures for DFT had a new bond between two of the vacancy's anions. Those gave no clearly lower form. Also relaxed: Ca1 from a starting structure with bonded anions, 0.19 eV higher (its largest move is O's 1.30 Å, its shortest new contact is O–O at 1.47 Å and its highest filled level lies about 0.8 eV above the valence band); Ca1 from a starting structure with bonded anions, 0.40 eV higher (its largest move is O's 1.24 Å, its shortest new contact is O–O at 1.47 Å and its highest filled level lies about 0.8 eV above the valence band); Ca1 from its first guess, 0.52 eV higher (its largest move is O's 0.64 Å and its shortest new contact is O–O at 2.27 Å); Ca1 from a starting structure with bonded anions, 0.55 eV higher; Ca1 from a starting structure with bonded anions, 0.57 eV higher; Ca2 from a starting structure with bonded anions, 0.68 eV higher; Ca2 from its first guess, 0.69 eV higher; Ca2 from a starting structure with bonded anions, 0.80 eV higher; Ca2 from a starting structure with bonded anions, 0.82 eV higher; Ca2 from a starting structure with bonded anions, 0.84 eV higher.", "The remaining notes are on the crystal's structure and ground state.", "The crystal lies 8 meV per atom above another structure of this formula, one from Alexandria in space group R-3."]}, "run_times": {"this_property": ["The learned potential PET-OMat, relaxations of a supercell with a vacancy (79 atoms, 2 defect positions): 89 s on 16 vCPUs (AMD EPYC).", "r²SCAN relaxation in a fixed cell, 18 runs (6 k-points): from 25 s (79 atoms, 6 steps) to 2.3 min (79 atoms, spin-polarised, 17 steps) on 16 vCPUs, summing to 16 min.", "r²SCAN single point, 32 runs (79 atoms): from 23 s (6 k-points, spin-polarised) to 53 s (16 k-points) on 16 vCPUs, summing to 18 min.", "r²SCAN single point, 2 runs (20 atoms): 7 s (24 k-points) and 15 s (64 k-points) on 4 vCPUs (AMD EPYC).", "r²SCAN single point, 2 runs (79 atoms, 6 k-points, spin-polarised): 98 s to 2.1 min each on 16 vCPUs (AMD EPYC).", "Together these used 11 vCPU-hours.", "Its runs, timed or not, include those on the perfect crystal, but not any shared ones behind its element's energy."]}}